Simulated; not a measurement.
{"formula": "BaCa3Pd", "space_group": "Cm", "property": "electric field gradients and quadrupole couplings", "method": {"name": "r²SCAN", "program": "our DFT code", "known_error": "These runs use our DFT code's usual PAW data, as the ground state did."}, "notes": ["The gradients are for atoms at rest. Vzz is the tensor's principal value of largest size. A coupling is the size of eQVzz/h, for the isotope's tabulated quadrupole moment Q (Stone, IAEA, INDC(NDS)-0833, 2021). A site's number counts its element's sites in the structure's order.", "The gradients are those of the magnetic state, whose order, uneven filling of the orbitals or slight distortion can give a site a gradient or an asymmetry that the structure's symmetry forbids. Where it makes a site's atoms differ, the largest is given. An NQR line leaves out the hyperfine field of that order, which would split it.", "The remaining notes are on the crystal's structure and ground state.", "r²SCAN can give a metal moments that are too large, or that the real one lacks, and can choose the wrong order."], "caution": "The crystal's structure or ground state is in some doubt; see the notes after the results.", "values": {"sites": {"Ba1": {"Vzz_1e21_V_per_m2": -3.14, "asymmetry": 0.51, "Vzz_axis": "towards a neighbouring Pd", "isotope": "137Ba", "quadrupole_coupling_size_MHz": 17.9, "highest_NQR_line_MHz": 9.36}, "Ba2": {"Vzz_1e21_V_per_m2": 1.23, "asymmetry": 0.73, "isotope": "137Ba", "quadrupole_coupling_size_MHz": 7.0, "highest_NQR_line_MHz": 3.79}, "Ca1": {"Vzz_1e21_V_per_m2": -2.15, "asymmetry": 0.14, "isotope": "43Ca", "quadrupole_coupling_size_MHz": 2.12, "highest_NQR_line_MHz": 0.453}, "Ca2": {"Vzz_1e21_V_per_m2": -3.76, "asymmetry": 0.0, "isotope": "43Ca", "quadrupole_coupling_size_MHz": 3.71, "highest_NQR_line_MHz": 0.795}, "Ca3": {"Vzz_1e21_V_per_m2": 1.95, "asymmetry": 0.48, "isotope": "43Ca", "quadrupole_coupling_size_MHz": 1.92, "highest_NQR_line_MHz": 0.402}, "Ca4": {"Vzz_1e21_V_per_m2": -4.22, "asymmetry": 0.1, "isotope": "43Ca", "quadrupole_coupling_size_MHz": 4.17, "highest_NQR_line_MHz": 0.892}, "Pd1": {"Vzz_1e21_V_per_m2": 3.64, "asymmetry": 0.17, "isotope": "105Pd", "quadrupole_coupling_size_MHz": 58.1, "highest_NQR_line_MHz": 17.3}, "Pd2": {"Vzz_1e21_V_per_m2": 3.07, "asymmetry": 0.22, "isotope": "105Pd", "quadrupole_coupling_size_MHz": 49.0, "highest_NQR_line_MHz": 14.6}}}, "structure": {"cell": {"a": 14.268, "b": 8.313, "c": 7.12, "beta": 108.62}, "sites": [["Ba", "2a", 0, 0, 0], ["Ba", "2a", 0.2542, 0, 0.5426], ["Ca", "2a", 0.5069, 0, 0.0268], ["Ca", "2a", 0.745, 0, 0.5135], ["Ca", "4b", 0.2545, 0.2697, 0.0325], ["Ca", "4b", 0.5029, 0.2389, 0.5154], ["Pd", "2a", 0.6241, 0, 0.7694], ["Pd", "2a", 0.8846, 0, 0.3018]], "relaxed_in": "r²SCAN", "starting_structure": "a calculated one from the Alexandria database"}, "ground_state": {"method": "r²SCAN", "program": "our DFT code", "energy_above_hull_meV_per_atom": null, "magnetic_order": "ferromagnetic", "kind_of_order_is_decided_in_this_method": false}, "notes_on_the_results": {"notes": ["The gradient at Pd1 and Pd2 is what is left of large parts that cancel. In our repeats of gradients over 0.3 × 10²¹ V/m² that passed our other checks, our DFT code's and VASP's sizes differed by over a quarter at 3 of 36 sites of Pd.", "At Ca1, Ca2, Ca3, Ca4, Pd1 and Pd2, a coarser mesh of k-points may change the gradient by up to a quarter, or by 0.04 × 10²¹ V/m² where it is small.", "The remaining notes are on the crystal's structure and ground state.", "The magnetic order is undecided, since no order with opposed spins was tried.", "We don't give the energy above the hull, which is in doubt."]}, "run_times": {"this_property": ["Our DFT code, r²SCAN single point with electric field gradients (10 atoms, 1,000 k-points, spin-polarised): 12 min on 16 vCPUs (Intel Xeon).", "Our DFT code, r²SCAN single point with electric field gradients on a coarser k-mesh as a check (10 atoms, 512 k-points, spin-polarised): 4.9 min on 16 vCPUs (Intel Xeon).", "Together these used 4.4 vCPU-hours."]}}